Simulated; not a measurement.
{"formula": "ErFe2Si2", "space_group": "I4/mmm", "property": "surface energy and work function", "of": {"face": "(1 0 1)", "termination": "half a plane of Er, with Fe at 0.90 Å beneath it as cut"}, "method": {"name": "r²SCAN on a slab", "program": "our DFT code", "known_error": "In our r²SCAN tests on four faces of Fe and Ni, work functions were 0.25 to 1.0 eV too low, and Fe's mean surface energy matched measurement; other magnets' are untested."}, "notes": ["The slab was started in the crystal's magnetic order, and no other was tried at the face.", "The surface stress is rough: in our test on one face of a metal, it went from 0.8 to 1.9 N/m with the mesh and the thickness.", "The moments are sizes, for each element's outermost atoms, however deep those lie. Each is within a sphere whose radius is about 0.4 of its atom's shortest bond, so a change in that bond at the face changes the value by that alone.", "The cut leaves half of one plane on each side, and a face that ends in a whole plane can have very different values.", "The cut breaks 18.8 Er–Fe (3.23 Å), 18.8 Er–Si (2.95 Å), 9.4 Fe–Fe (2.71 Å) and 9.4 Fe–Si (2.39 Å) bonds per nm², for the two new faces together.", "The slab is bare and stoichiometric. A learned potential (PET-OMat) chose its cut and starting positions, from which r²SCAN relaxed it. A reconstruction may have been missed, and no other thickness was tried.", "The remaining notes are on the crystal's structure and ground state.", "Er is calculated as trivalent, with its 4f electrons held in the core, so their moment and levels are left out. Its PAW file is pslibrary's, regenerated with an added f projector that was set by agreement with VASP.", "r²SCAN can give a metal moments that are too large, or that the real one lacks, and can choose the wrong order."], "structure": {"cell": {"a": 3.83, "c": 10.421}, "sites": [["Er", "2a", 0, 0, 0], ["Fe", "4d", 0, 0.5, 0.25], ["Si", "4e", 0, 0, 0.3867]], "relaxed_in": "r²SCAN", "starting_structure": "a calculated one from the Materials Project", "slab": {"atoms": 30, "thickness_A": 10.8, "surface_cell": {"a": 3.83, "b": 11.1, "gamma": 90.0}}}, "values": {"surface_energy_J_per_m2": 2.04, "work_function_eV": 3.36, "tensile_surface_stress_averaged_over_directions_N_per_m": -0.1, "outer_atoms_move_out_from_slab_middle_A": {"Er": -0.28}, "moment_within_spheres_of_topmost_atoms_μB": {"Fe": 2.46}, "their_moment_within_spheres_in_the_crystal_μB": {"Fe": 2.57}}, "ground_state": {"method": "r²SCAN", "program": "our DFT code", "energy_above_hull_meV_per_atom": 0, "magnetic_order_without_4f_moments": "ferromagnetic"}, "notes_on_the_results": {"notes": ["Another cut of this face gives 2.03 J/m², as the mean of its two sides."]}, "run_times": {"this_property": ["The learned potential PET-OMat, first guess at the structure, which DFT may not use (5 atoms): 10 s on 4 vCPUs (AMD EPYC).", "The learned potential PET-OMat, screening and relaxations of candidate slabs, 3 runs (at most 96 atoms): from 39 s (1 face) to 1.8 min (12 faces) on 16 vCPUs (AMD EPYC), summing to 3.6 min.", "Our DFT code, r²SCAN relaxation in a fixed cell, 5 runs (spin-polarised, cell with vacuum): from 35 s (15 atoms, 100 k-points, 5 steps) to 3.3 min (30 atoms, 40 k-points, 6 steps) on 16 vCPUs (AMD EPYC), summing to 8.2 min.", "Our DFT code, r²SCAN single point, 9 runs (spin-polarised): from 32 s (10 atoms, 1,425 k-points) to 2.7 min (15 atoms, 225 k-points, cell with vacuum) on 16 vCPUs (AMD EPYC), summing to 12 min.", "Our DFT code, r²SCAN single point (5 atoms, 2,730 k-points, spin-polarised): 2.3 min on 4 vCPUs (AMD EPYC).", "Together these used 6.4 vCPU-hours.", "These runs were for 5 cuts of its faces together."]}}